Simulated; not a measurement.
{"formula": "Cs3RbAg2Sb2", "space_group": "Pm", "property": "electric field gradients and quadrupole couplings", "method": {"name": "r²SCAN+rVV10", "program": "dft", "known_error": "In our tests on 74 crystals, 83 quadrupole couplings of various elements lay typically 10% from the measured ones, and within 25% four times in five, though small ones can be far off."}, "notes": ["The gradients are for atoms at rest. Vzz is the tensor's principal value of largest size. A coupling is the size of eQVzz/h, for the isotope's tabulated quadrupole moment Q (Stone, IAEA, INDC(NDS)-0833, 2021). A site's number counts its element's sites in the structure's order.", "Spin–orbit coupling is left out, which can move the gradients at and beside Sb. In our tests it moved some heavy elements' by next to nothing, and Bi's in Bi₂Se₃ by over half.", "The remaining notes are on the crystal's structure and ground state.", "The gap in r²SCAN+rVV10 is typically 20 to 30% too narrow, by our tests."], "caution": "Some of these results are doubtful; see the notes after them.", "values": {"sites": {"Cs1": {"Vzz_1e21_V_per_m2": -6.42, "asymmetry": 0.0, "isotope": "133Cs", "quadrupole_coupling_size_MHz": 0.532, "highest_NQR_line_MHz": 0.114}, "Cs2": {"Vzz_1e21_V_per_m2": -3.8, "asymmetry": 0.53, "isotope": "133Cs", "quadrupole_coupling_size_MHz": 0.315, "highest_NQR_line_MHz": 0.065}, "Cs3": {"Vzz_1e21_V_per_m2": -5.74, "asymmetry": 0.09, "isotope": "133Cs", "quadrupole_coupling_size_MHz": 0.476, "highest_NQR_line_MHz": 0.102}, "Rb": {"Vzz_1e21_V_per_m2": -1.36, "asymmetry": 0.79, "isotope": "87Rb", "quadrupole_coupling_size_MHz": 4.4, "highest_NQR_line_MHz": 2.42}, "Ag": {"Vzz_1e21_V_per_m2": -19.5, "asymmetry": 0.01}, "Sb1": {"Vzz_1e21_V_per_m2": -11.8, "asymmetry": 0.4, "Vzz_axis": "at 87° to its shortest bond (to Ag)", "isotope": "121Sb", "quadrupole_coupling_size_MHz": 155, "highest_NQR_line_MHz": 45.1}, "Sb2": {"Vzz_1e21_V_per_m2": -7.97, "asymmetry": 0.96, "Vzz_axis": "at 82° to its shortest bond (to Ag)", "isotope": "121Sb", "quadrupole_coupling_size_MHz": 105, "highest_NQR_line_MHz": 27.9}}}, "structure": {"cell": {"a": 6.819, "b": 6.637, "c": 7.369, "beta": 106.95}, "sites": [["Cs", "1a", 0, 0, 0], ["Cs", "1a", 0.3551, 0, 0.6737], ["Cs", "1b", 0.0725, 0.5, 0.347], ["Rb", "1b", 0.725, 0.5, 0.6713], ["Ag", "2c", 0.5347, 0.2467, 0.1782], ["Sb", "1a", 0.7811, 0, 0.4342], ["Sb", "1b", 0.3042, 0.5, 0.9175]], "relaxed_in": "r²SCAN+rVV10", "starting_structure": "a calculated one from the Open Quantum Materials Database"}, "ground_state": {"method": "r²SCAN+rVV10", "program": "dft", "energy_above_hull_meV_per_atom": 4, "magnetic_order": "none"}, "notes_on_the_results": {"notes": ["By Löwdin's projections, Sb1's p orbital along the axis of Vzz holds 1.43 electrons, and the two across it 1.34 each on average; Sb2's p orbital along the axis of Vzz holds 1.45 electrons, and the two across it 1.33 each on average. These counts move charge from anions to cations, so they compare only between sites with like neighbours, and to about 0.03 electron. In our tests an imbalance of under 0.2 electron followed the gradient poorly.", "Where the asymmetry is near 1, Vzz's sign and axis say little."]}, "run_times": {"this_property": ["r²SCAN+rVV10 single point with electric field gradients (8 atoms, 120 k-points): 22 s on 4 vCPUs (AMD EPYC).", "r²SCAN+rVV10 single point (8 atoms, 120 k-points): 77 s on 4 vCPUs (Intel Xeon).", "Together these used 6.6 vCPU-minutes."]}}